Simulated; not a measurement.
{"formula": "Ag2W2O7", "space_group": "P-1", "property": "point defect", "of": {"defect": "Cd on Ag's site", "site": ["Ag", "2i", 0.2212, 0.2132, 0.2452]}, "method": {"name": "HSE06 supercell at one k-point, with the atoms held where r²SCAN left them after a search in PBEsol, and corrected for its size", "program": "VASP 6.6.1, with our DFT code for the band gap and the permittivities, and pydefect 0.10.1 for the correction"}, "notes": ["Charges from +1 to −1 were calculated, in a supercell of 88 atoms whose images lie 10.1 Å apart. There, at one mean-value k-point, away from Γ, VASP relaxed twelve defect structures with PBEsol, and then, with r²SCAN, the best at each charge that the defect held. A relaxation stops, often at its first step in the second functional, once it is predicted to gain under 4 meV more in the first or 8 meV in the second, and that gain is counted. One that runs out of steps may have up to 50 meV left. The size correction (after Kumagai and Oba) uses a static permittivity of 10 to 21 by axis. Of two sites it is on the one that is lowest at a charge of +1, by 0.03 eV in PBEsol. Its other charges were started only there, and on another site its levels may differ.", "Only the nearest neighbours are listed, so longer bonds may be left out.", "In such a compound of W, HSE06's gap may be too wide as well as too narrow, and the levels' depths err with it.", "The remaining notes are on the crystal's structure and ground state.", "r²SCAN puts Cu's and Ag's filled d levels too high, so such a compound's gap is typically 0.8 to 1.5 eV too narrow, and can close."], "caution": "Some of these results are doubtful; see the notes after them.", "values": {"host_band_gap_eV": 2.86, "stable_charges": null, "transition_levels": [{"charges": "+1/-1", "above_valence_band_eV": null, "below_conduction_band_eV": null}]}, "structure": {"cell": {"a": 6.014, "b": 7.084, "c": 7.605, "alpha": 72.55, "beta": 85.53, "gamma": 76.52}, "sites": [["Ag", "2i", 0.2212, 0.2132, 0.2452], ["Ag", "2i", 0.2237, 0.835, 0.539], ["W", "2i", 0.2321, 0.2465, 0.7239], ["W", "2i", 0.2254, 0.7906, 0.046], ["O", "2i", 0.0733, 0.7865, 0.2954], ["O", "2i", 0.1075, 0.1426, 1.0018], ["O", "2i", 0.1654, 0.5052, 0.6983], ["O", "2i", 0.2771, 0.5361, 0.0686], ["O", "2i", 0.2987, 0.9016, 0.8046], ["O", "2i", 0.3424, 0.2271, 0.5051], ["O", "2i", 0.482, 0.816, 0.1536]], "relaxed_in": "r²SCAN", "starting_structure": "a measured one from the Crystallography Open Database"}, "ground_state": {"method": "r²SCAN", "program": "our DFT code", "energy_above_hull_meV_per_atom": 0, "magnetic_order": "none"}, "notes_on_the_results": {"notes": ["VASP then ran HSE06 on two of the defect's structures and on the perfect cell, with the atoms held. Those are the states that were stable in r²SCAN or might become so, and the hybrid hasn't tested any other charge. The valence-band top is the perfect cell's highest level, moved by r²SCAN's step from its k-point to the true top, and the gap of 2.9 eV is HSE06's by our DFT code. These values leave out spin–orbit coupling, which narrows the ground state's gap by 0.03 eV.", "As the Fermi level rises through the gap, the defect's charge seems to go from +1 to −1. (+1/−1) isn't settled: at a charge of 0, the search for a trapped electron found only one that has at most a quarter of its orbital on any one atom, and whose depth this method can't give. Whatever that state's energy, the charges +1 and −1 cross 2.52 eV above the valence-band top and 0.34 eV below the conduction-band bottom, so the donor level is at least that deep. The charge of −1 may not be stable at all, since the state at a charge of 0 may lie lower.", "Counting from the valence-band top, the study from r²SCAN's energies, in the same gap, has (+1/−1) unsettled at 2.36 eV. Not all of that study's levels are settled.", "At a charge of +1, it has 4 O at 2.18 to 2.57 Å, where Ag had 3 O at 2.20 to 2.37 Å. At a charge of −1, it has 4 O at 2.32 to 2.70 Å and 2 Ag at 2.75 to 2.78 Å, where Ag had 4 O at 2.20 to 2.79 Å and 1 Ag at 2.93 Å.", "The remaining notes are on the crystal's structure and ground state.", "The crystal's relaxation moved far from the starting structure."], "on_the_method": {"known_error": "Twenty donors' levels were 0.13 eV from measured ones on average, but the eight deeper than 0.1 eV were 0.3 off and the worst 1.2."}}, "run_times": {"this_property": ["Our DFT code, r²SCAN single point (22 atoms, 36 k-points): 13 s on 4 vCPUs (Intel Xeon 6975P-C).", "Our DFT code, HSE06 single point with band energies (22 atoms, 36 k-points, bands at 1 k-point): 2.8 min on 16 vCPUs (AMD EPYC).", "Our DFT code, r²SCAN single point with band energies (22 atoms, 72 k-points, bands at 4 k-points): 19 s on 4 vCPUs (AMD EPYC 9R45).", "Our DFT code, r²SCAN DFPT Γ-point phonons, permittivity and Born charges with their ground state (22 atoms, 60 k-points, further k-points of its own for the field's response): 10 s on one H100 GPU.", "pydefect, finite-size charge corrections, 19 runs: 2 to 4 s each on 4 vCPUs, summing to 48 s.", "Its runs, timed or not, include those on the perfect crystal, and the semilocal search for the defect's structures."]}}